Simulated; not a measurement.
{"formula": "Co2AuZn3", "space_group": "Cmmm", "property": "optical response and colour of a metal", "method": {"name": "r²SCAN", "program": "dft", "known_error": "In our tests on 21 metals, its reflectance near 633 nm missed the measured one by 4 percentage points in the median, but by 19 to 28 in copper, TiN and AuAl₂, and in an earlier test by 38 in VN."}, "notes": ["The spectrum is that of independent particles, without local fields or spin–orbit coupling. The free electrons' damping isn't calculated, but taken as 0.1 eV. The transitions between bands are smeared by 0.1 eV, and their lifetimes, which would smooth peaks and dips, are left out.", "A reflectance is a flat surface's at normal incidence, and the colour is that of its mirror reflection in daylight. They and ε are means over polarisations. The film is free-standing and has that mean ε, and the sunlight is AM1.5G. The sphere is far smaller than the wavelength, and a value for a range is a mean over photon energy.", "These are the figures of the magnetic order that is given, and can change much with that order. The plasma energy and colour can be far off if the moments are false.", "The lowest plasmon is taken as the first energy at which ε₁ rises through zero with an ε₂ under 2, or under 5 if that zero is sharp. The strongest peak of energy loss can lie far higher. Over 8 eV ε₁ often grazes zero, so the plasmon can be many eV wide, and another zero could have counted. Its energy hasn't been tested against measurement.", "The remaining notes are on the crystal's structure and ground state.", "r²SCAN puts the magnetic metals Cr, Fe and Co too low in energy beside many of their compounds, so one that has been made can seem unstable, most of all where that element is among its competing phases.", "r²SCAN can give a metal moments that are too large, or that the real one lacks, and can choose the wrong order."], "caution": "The crystal's structure or ground state is in some doubt; see the notes after the results.", "values": {"unscreened_plasma_energy_of_free_electrons_eV": 5.98, "least_unscreened_plasma_energy_over_polarisations_eV": 5.78, "polarisation_of_plasmon_and_onset": "none, as they are those of the mean ε", "lowest_plasmon_eV": 12.7, "interband_onset_eV": null, "reflectance_percent": {"450 nm": 53, "550 nm": 54, "633 nm": 52, "650 nm": 51}, "permittivity_at_633_nm": {"ε1": 1.2, "ε2": 19}, "interband_ε2": {"0.5 eV": 42, "0.75 eV": 23, "1 eV": 15, "1.25 eV": 15, "1.5 eV": 18, "2 eV": 19, "3 eV": 14, "5 eV": 8.1}, "colour_CIELAB": {"L*": 78, "a*": 0, "b*": 0, "C*": 1}, "sunlight_absorbed_by_an_opaque_piece_percent": 39, "daylight_through_a_10_nm_film_percent": 24, "width_of_hyperbolic_range_eV": 0.0, "absorption_of_a_small_sphere_in_water_um2_per_um3": {"400 to 700 nm": 15, "700 to 1350 nm": 6.9}, "mean_interband_ε2_from_800_to_2500_nm": 20}, "structure": {"cell": {"a": 3.839, "b": 11.66, "c": 3.586}, "sites": [["Co", "4i", 0, 0.3311, 0], ["Au", "2a", 0, 0, 0], ["Zn", "2c", 0.5, 0, 0.5], ["Zn", "4j", 0, 0.1753, 0.5]], "relaxed_in": "r²SCAN", "starting_structure": "a guess, made by putting other elements into a known structure and scaling its cell"}, "ground_state": {"method": "r²SCAN", "program": "dft", "energy_above_hull_meV_per_atom": 77, "magnetic_order": "ferromagnetic"}, "notes_on_the_results": {"notes": ["The free electrons' plasma energy is 5.98 eV (5.8 along a, 5.9 along b and 6.3 along c). The mean ε₁ first rises through zero at 1.80 eV, but with an ε₂ of 18 that is too damped to count as a plasmon. The lowest zero that is sharp, or has little loss, is the plasmon at 12.70 eV.", "Up to 8 eV, the mean ε₂ of the transitions between bands has a local peak of 19 at 2.1 eV. It is already over 1 at 0.3 eV, the lowest energy that is looked at, so no onset is given. A clear window, in which it stays under 1 just above the plasmon, is looked for only where the plasmon lies under 5 eV.", "At 633 nm, by axis, ε is 3.7 + 17i along a, −1.0 + 21i along b and 0.75 + 19i along c. Depending on the polarisation, it reflects 48% along a, 55% along b and 52% along c, a contrast of 7 points.", "The absorption of a small sphere of it in water has no strong, clear peak between 0.5 and 5 eV, but rises to 66 μm² per μm³ by 5 eV. The sphere's plasmon needs ε₁ near −3.5 and a small ε₂.", "From 1.69 eV to 2.36 eV, ε₁ is negative for one polarisation and positive for another. But to count as hyperbolic it has to be larger in size than ε₂ in both, and no such range is 0.05 eV wide. Within that stretch it comes nearest at 2.07 eV, where ε is 2.7 + 19i along a, −2.7 + 20i along b and 0.45 + 20i along c.", "The remaining notes are on the crystal's structure and ground state.", "The crystal's relaxation moved far from the starting structure."]}, "run_times": {"this_property": ["r²SCAN single point with independent-particle optics (6 atoms, 1,080 k-points, 540-point k-mesh for the optics, 84 bands, k·p interpolation between the k-points, spin-polarised): 2.5 min on 4 vCPUs (AMD EPYC)."]}}